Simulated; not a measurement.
{"formula": "Y2CuGa", "space_group": "P4/mmm", "property": "orbital make-up of the electronic states", "method": {"name": "r²SCAN, with Löwdin's projections of the states", "program": "our DFT code", "known_error": "In our tests on 61 crystals, our DFT code and VASP agreed within 0.05 eV on a centre and 1 point on a share nine times in ten, but another choice of orbitals often changes a share by 10 to 60% of itself, and typically moves a centre by 0.1 eV, or by 0.3 for an early metal's d and 0.7 for a metal's p."}, "notes": ["Our DFT code projects the states on free atoms' orbitals, made orthogonal by Löwdin's method, and our own script averages over energy, so counts and shares are approximate.", "A shell's centre is the mean energy of the middle 80% of its filled states, over all its element's atoms, and its marks are the means around their 10% and 90% points. Its count includes its share of the bonds, so a formally empty shell has one too.", "Energies are from the Fermi level, and states are counted down to −12 eV, or −17 for Y 4d, Ga 4s and Ga 4p. A shell may have gaps between its marks, so its centre is a mean and needn't be a level. Weight in a distant band can pull a mark far out, and the centre too.", "Densities of states are of both spins, and are converged to about 5%, except beside narrow peaks and in dips. Those at the Fermi level are averaged over about 0.1 eV, so beside a steep edge they take in its tail.", "The rest of the states lies in shells that aren't named, such as most elements' outer s, or in no orbital, as between the atoms. Most metals' empty p shells aren't projected on, so their neighbours' counts and shares take in part of that weight.", "The d shell of Y is wide enough to take in part of the neighbours' states, so its weight in the filled states and at the Fermi level can be too high."], "values": {"filled_shells": {"Y 4d": {"electrons_per_atom": 2.1, "centre_eV": -2.06, "lower_mark_eV": -5.1, "upper_mark_eV": -0.3}, "Cu 3d": {"electrons_per_atom": 9.7, "centre_eV": -3.01, "lower_mark_eV": -3.3, "upper_mark_eV": -2.6}, "Ga 4s": {"electrons_per_atom": 1.2, "centre_eV": -6.46, "lower_mark_eV": -7.5, "upper_mark_eV": -3.8}, "Ga 4p": {"electrons_per_atom": 2.5, "centre_eV": -1.95, "lower_mark_eV": -4.3, "upper_mark_eV": -0.5}}, "states_at_the_fermi_level_per_eV_per_atom": 0.71, "mean_states_per_eV_per_atom_in_ranges_from_the_fermi_level": {"−1.5 to 0 eV": 0.59, "−0.3 to 0 eV": 0.62, "0 to 0.3 eV": 0.91, "0 to 1.5 eV": 0.73}, "shares_at_the_fermi_level_percent": {"Y 4d": 67, "Ga 4p": 14, "Cu 3d": 5, "Ga 4s": 1, "the rest": 13}, "states_at_the_fermi_level_per_eV_per_atom_of_its_element": {"Y 4d": 0.95, "Cu 3d": 0.14, "Ga 4s": 0.019, "Ga 4p": 0.41}}, "structure": {"cell": {"a": 4.983, "c": 3.539}, "sites": [["Y", "2e", 0, 0.5, 0.5], ["Cu", "1a", 0, 0, 0], ["Ga", "1c", 0.5, 0.5, 0]], "relaxed_in": "r²SCAN", "starting_structure": "a calculated one from the Alexandria database"}, "ground_state": {"method": "r²SCAN", "program": "our DFT code", "energy_above_hull_meV_per_atom": 67, "magnetic_order": "none"}, "notes_on_the_results": {"notes": ["Within 1.5 eV of the Fermi level the density of states, per eV and atom and averaged over about 0.1 eV, is highest (1.33) at +1.35 eV. Within 1.5 eV of the Fermi level it is lowest (0.29) at +0.80 eV.", "The remaining notes are on the crystal's structure and ground state.", "Another structure of this formula, one built by analogy with a form of Pm₂CuGa, in space group Fm-3m, lies 24 meV per atom below the crystal."]}, "run_times": {"this_property": ["Our DFT code, r²SCAN single point with density of states (4 atoms, 490 k-points, 3,211-point k-mesh for the density of states): 32 s on 4 vCPUs (Intel Xeon)."]}}